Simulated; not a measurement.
{"formula": "FePt3", "space_group": "Pm-3m", "property": "orbital make-up of the electronic states", "method": {"name": "r²SCAN, with Löwdin's projections of the states", "program": "our DFT code", "known_error": "In our tests on 61 crystals, our DFT code and VASP agreed within 0.05 eV on a centre and 1 point on a share nine times in ten, but another choice of orbitals often changes a share by 10 to 60% of itself, and typically moves a centre by 0.1 eV, or by 0.3 for an early metal's d and 0.7 for a metal's p."}, "notes": ["Our DFT code projects the states on free atoms' orbitals, made orthogonal by Löwdin's method, and our own script averages over energy, so counts and shares are approximate.", "A shell's centre is the mean energy of the middle 80% of its filled states, over all its element's atoms, and its marks are the means around their 10% and 90% points. Its count includes its share of the bonds, so a formally empty shell has one too.", "Energies are from the Fermi level, and states are counted down to −12 eV. A shell may have gaps between its marks, so its centre is a mean and needn't be a level. Weight in a distant band can pull a mark far out, and the centre too.", "Densities of states are of both spins, and are converged to about 5%, except beside narrow peaks and in dips. Those at the Fermi level are averaged over about 0.1 eV, so beside a steep edge they take in its tail.", "The rest of the states lies in shells that aren't named, such as most elements' outer s, or in no orbital, as between the atoms. Most metals' empty p shells aren't projected on, so their neighbours' counts and shares take in part of that weight.", "These states are calculated without spin–orbit coupling, which would split Pt 5d.", "The remaining notes are on the crystal's structure and ground state.", "A non-collinear magnetic order, of which none was calculated, may be lower.", "r²SCAN can give a metal moments that are too large, or that the real one lacks, and can choose the wrong order."], "caution": "The crystal's structure or ground state is in some doubt; see the notes after the results.", "structure": {"cell": {"a": 3.884}, "sites": [["Fe", "1a", 0, 0, 0], ["Pt", "3c", 0, 0.5, 0.5]], "relaxed_in": "r²SCAN", "starting_structure": "a measured one from the Crystallography Open Database"}, "values": {"filled_shells": {"Fe 3d": {"electrons_per_atom": 6.3, "centre_eV": -4.21, "lower_mark_eV": -6.2, "upper_mark_eV": -1.4}, "Pt 5d": {"electrons_per_atom": 9.0, "centre_eV": -3.67, "lower_mark_eV": -6.3, "upper_mark_eV": -1.1}}, "states_at_the_fermi_level_per_eV_per_atom": 0.73, "mean_states_per_eV_per_atom_in_ranges_from_the_fermi_level": {"−1.5 to 0 eV": 0.85, "−0.3 to 0 eV": 0.72, "0 to 0.3 eV": 0.62, "0 to 1.5 eV": 0.91}, "shares_at_the_fermi_level_percent": {"Pt 5d": 78, "Fe 3d": 15, "the rest": 7}, "states_at_the_fermi_level_per_eV_per_atom_of_its_element": {"Fe 3d": 0.43, "Pt 5d": 0.76}}, "ground_state": {"method": "r²SCAN", "program": "our DFT code", "energy_above_hull_meV_per_atom": 0, "magnetic_order": "antiferromagnetic"}, "notes_on_the_results": {"notes": ["Within 1.5 eV of the Fermi level the density of states, per eV and atom and averaged over about 0.1 eV, is highest (2.09) at +0.75 eV. It stays above half of that from +0.58 to +0.97 eV. Within 1.5 eV of the Fermi level it is lowest (0.41) at the upper end of that range.", "The remaining notes are on the crystal's structure and ground state.", "Learned potentials relaxed some other structures of this formula and put them higher, and DFT didn't calculate them, so one may still be lower.", "In its magnetic order, a distortion strains the crystal by up to 0.8%, which is averaged out in the structure that is given."]}, "run_times": {"this_property": ["Our DFT code, r²SCAN single point with density of states (8 atoms, 405 k-points, 2,601-point k-mesh for the density of states, spin-polarised): 16 s on 16 vCPUs (AMD EPYC)."]}}